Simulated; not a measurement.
{"pair": "O–V", "atomic_numbers": [8, 23], "series": ["Short-range repulsion between O and another atom", "Short-range repulsion between V and another atom"], "about": "The energy of two neutral atoms as they're pushed together, over that of the separate atoms in the same method. It sets how an ion scatters and slows in plasma etching, sputtering and implantation. Each value is that of the lowest electronic state found with the nuclei at rest. A real collision can be too fast to stay in that state, and can eject electrons, and in a solid the neighbours change the last few eV.", "method": "All-electron calculations in PySCF, spin-unrestricted, with scalar relativity (spin-free X2C), Gaussian nuclei, density fitting and no spin–orbit coupling. The basis is Dyall's uncontracted all-electron triple-zeta one, to which we added even-tempered diffuse functions, and d and f functions in its gaps. It has no counterpoise correction. Of the functionals, r²SCAN is the main one, and only ωB97M-V has a term for dispersion.", "search": "At each distance r²SCAN searched the spins and the numbers of filled σ, π, δ and φ orbitals, in the like double-zeta basis, with real orbitals and the symmetry C2v. It moved one electron at a time, tried the neighbouring distances' configurations and orbitals, and tried opposite spins on the two atoms. The other methods ranked up to twelve of its configurations within 2 eV of its lowest, in that basis. Its own lowest few and each of theirs were then run in the triple-zeta basis, where each method gives its lowest. They all start from r²SCAN's orbitals, so they can miss a state that it puts higher or lacks, as where Hartree–Fock would part the two spins further, or slide into another of the same symmetry. No solution's stability was tested, so one may be a saddle point, and too high. For each free atom, up to eight within 2 eV were run in every method. A d-block atom was also run from every high-spin filling of its s and d orbitals, and of their hybrids. Under about 100 eV, Hartree–Fock then made a like search of its own for the pair, and gives the lower of its two results. MP2 and CCSD(T) weren't run on that search's states.", "correlated_methods": "CCSD(T) is unrestricted MP2 in the triple-zeta basis, plus the difference between CCSD(T) and MP2 in the double-zeta one, without its highest empty orbitals. For the pair it's the lowest over the configurations that are lowest in r²SCAN, ωB97M-V or MP2. A run with an amplitude over 0.6 has broken down, and isn't counted, for the pair or for an atom. CCSD(T) also needs the same Hartree–Fock determinant in both bases. So under 100 eV it isn't given where a jump in the difference between their MP2 correlation energies suggests otherwise, as at about 0.2% of points. MP2 and CCSD(T) correlate all 31 electrons.", "formulas": "ZBL, Kr–C and Molière aren't calculations of this pair. They're the general screened Coulomb formulas that simulators of sputtering and implantation use, with the last two on Firsov's screening length, as in SDTrimSP's manual (Mutzke et al., report IPP 2019-02).", "numerical_checks": "A sample of 89 pairs was searched again, about twice as widely. Atoms with open d shells are the hardest to search, and there is one such atom in 39 of those pairs, and two in 14. Of the sample's 1845 distances, the second search was over 0.05 eV lower at 5 (at worst by 0.08 eV, for Mg–La at 2.2 Å, or 4% of its energy of 2.11 eV), and the first at 4 (at worst by 0.12 eV, for Br–Zr at 2 Å, or 7.1% of its energy of -1.67 eV). At 24 test geometries of 12 pairs, a much finer grid, exact integrals on the same density, and dropping fewer nearly dependent functions each moved r²SCAN's repulsion by at most 0.004 eV, and at most 0.7%.", "lab_check": "This sort of pair hasn't been checked against measurements, which we have only for pairs of noble gases. Pairs of noble gases missed our check against 26 curves of 14 pairs, which were fitted to the scattering of fast beams between 1954 and 1974, and mostly come from one review (Leonas, Sov. Phys. Usp. 15, 266 (1973)). At the middles of those curves, from 0.4 to 78 eV, r²SCAN's closest approach is off by a mean 5.4% (the mark was 5%, the signed mean is +3.7% and the worst 13%), CCSD(T)'s by 5.4% and the ZBL formula's by 9.7%. In its changes between pairs, of a mean 0.61 Å, r²SCAN is off by 21% (the mark was a third), with the right sign in 219 of the 222 over 0.1 Å.", "doubts": ["CCSD(T) puts the free V atom's configuration that is lowest in r²SCAN 0.3 eV over another. So the two methods' curves end in unlike atoms, and r²SCAN's last few eV are less sure, as are the formulas' errors against them."], "free_atoms_in_r²SCAN": {"O": {"spin": 2, "highest_filled_level_eV": -7.9}, "V": {"spin": 5, "highest_filled_level_eV": -2.8, "spin_in_other_methods": {"ωB97M-V": 3, "Hartree–Fock": 3, "CCSD(T)": 3}}}, "energies_eV": [{"distance_Å": 0.125, "r²SCAN": 9191.8, "LDA": 9180.1, "PBE0": 9191.0, "ωB97M-V": 9193.7, "Hartree–Fock": 9202.0, "MP2": 9192.3, "CCSD(T)": 9194.4, "ZBL": 8956.5, "Kr–C": 9215.8, "Molière": 8817.9}, {"distance_Å": 0.15, "r²SCAN": 6714.7, "LDA": 6703.3, "PBE0": 6713.9, "ωB97M-V": 6716.6, "Hartree–Fock": 6724.4, "MP2": 6715.6, "CCSD(T)": 6717.5, "ZBL": 6526.5, "Kr–C": 6737.1, "Molière": 6455.7}, {"distance_Å": 0.2, "r²SCAN": 3869.8, "LDA": 3859.9, "PBE0": 3868.8, "ωB97M-V": 3870.9, "Hartree–Fock": 3876.8, "MP2": 3869.5, "CCSD(T)": 3871.1, "ZBL": 3806.0, "Kr–C": 3973.5, "Molière": 3824.9}, {"distance_Å": 0.25, "r²SCAN": 2400.4, "LDA": 2391.7, "PBE0": 2399.7, "ωB97M-V": 2401.3, "Hartree–Fock": 2406.6, "MP2": 2399.7, "CCSD(T)": 2401.2, "ZBL": 2407.5, "Kr–C": 2553.0, "Molière": 2483.1}, {"distance_Å": 0.3, "r²SCAN": 1586.3, "LDA": 1578.3, "PBE0": 1585.7, "ωB97M-V": 1587.1, "Hartree–Fock": 1592.1, "MP2": 1585.2, "CCSD(T)": 1586.9, "ZBL": 1607.7, "Kr–C": 1734.0, "Molière": 1716.3}, {"distance_Å": 0.35, "r²SCAN": 1106.4, "LDA": 1099.2, "PBE0": 1105.9, "ωB97M-V": 1107.3, "Hartree–Fock": 1111.9, "MP2": 1105.4, "CCSD(T)": 1107.0, "ZBL": 1117.2, "Kr–C": 1224.5, "Molière": 1241.3}, {"distance_Å": 0.4, "r²SCAN": 801.1, "LDA": 794.6, "PBE0": 800.5, "ωB97M-V": 801.8, "Hartree–Fock": 806.6, "MP2": 800.2, "CCSD(T)": 801.8, "ZBL": 800.7, "Kr–C": 890.2, "Molière": 928.4}, {"distance_Å": 0.45, "r²SCAN": 586.1, "LDA": 580.1, "PBE0": 585.5, "ωB97M-V": 586.6, "Hartree–Fock": 591.5, "MP2": 585.2, "CCSD(T)": 586.7, "ZBL": 588.5, "Kr–C": 662.2, "Molière": 712.2}, {"distance_Å": 0.5, "r²SCAN": 426.5, "LDA": 420.9, "PBE0": 425.8, "ωB97M-V": 426.7, "Hartree–Fock": 431.5, "MP2": 425.5, "CCSD(T)": 426.9, "ZBL": 441.6, "Kr–C": 501.8, "Molière": 557.0}, {"distance_Å": 0.6, "r²SCAN": 223.8, "LDA": 219.7, "PBE0": 223.3, "ωB97M-V": 224.0, "Hartree–Fock": 227.8, "MP2": 222.7, "CCSD(T)": 224.2, "ZBL": 261.3, "Kr–C": 301.3, "Molière": 355.2}, {"distance_Å": 0.7, "r²SCAN": 117.7, "LDA": 114.2, "PBE0": 117.2, "ωB97M-V": 117.8, "Hartree–Fock": 121.5, "MP2": 116.8, "CCSD(T)": 118.1, "ZBL": 162.7, "Kr–C": 189.6, "Molière": 235.4}, {"distance_Å": 0.8, "r²SCAN": 62.99, "LDA": 59.89, "PBE0": 62.65, "ωB97M-V": 63.07, "Hartree–Fock": 66.92, "MP2": 62.27, "CCSD(T)": 63.46, "ZBL": 105.3, "Kr–C": 123.8, "Molière": 160.0}, {"distance_Å": 0.9, "r²SCAN": 33.68, "LDA": 30.88, "PBE0": 33.43, "ωB97M-V": 33.76, "Hartree–Fock": 37.74, "MP2": 33.09, "CCSD(T)": 34.19, "ZBL": 70.14, "Kr–C": 83.23, "Molière": 110.7}, {"distance_Å": 1.0, "r²SCAN": 16.93, "LDA": 14.35, "PBE0": 16.8, "ωB97M-V": 17.07, "Hartree–Fock": 21.25, "MP2": 16.46, "CCSD(T)": 17.49, "ZBL": 47.84, "Kr–C": 57.29, "Molière": 77.69}, {"distance_Å": 1.1, "r²SCAN": 6.686, "LDA": 4.262, "PBE0": 6.701, "ωB97M-V": 6.918, "Hartree–Fock": 11.33, "MP2": 6.263, "CCSD(T)": 7.268, "ZBL": 33.27, "Kr–C": 40.18, "Molière": 55.09}, {"distance_Å": 1.2, "r²SCAN": 0.289, "LDA": -2.002, "PBE0": 0.426, "ωB97M-V": 0.6, "Hartree–Fock": 5.177, "MP2": -0.164, "CCSD(T)": 0.838, "ZBL": 23.52, "Kr–C": 28.62, "Molière": 39.39}, {"distance_Å": 1.3, "r²SCAN": -3.546, "LDA": -5.712, "PBE0": -3.31, "ωB97M-V": -3.17, "Hartree–Fock": 1.442, "MP2": -3.994, "CCSD(T)": -3.053, "ZBL": 16.87, "Kr–C": 20.64, "Molière": 28.37}, {"distance_Å": 1.4, "r²SCAN": -5.621, "LDA": -7.677, "PBE0": -5.305, "ωB97M-V": -5.187, "Hartree–Fock": -0.614, "MP2": -5.985, "CCSD(T)": -5.175, "ZBL": 12.26, "Kr–C": 15.03, "Molière": 20.56}], "closest_approach": {"about": "The turning point of a head-on collision with that energy in the centre-of-mass frame, by interpolating each method's energies.", "values": [{"energy_eV": 1, "distance_Å": {"r²SCAN": 1.186, "LDA": 1.146, "PBE0": 1.188, "ωB97M-V": 1.192, "Hartree–Fock": 1.316, "MP2": 1.178, "CCSD(T)": 1.197, "ZBL": 2.335, "Kr–C": 2.34, "Molière": 2.401}, "formulas'_errors_in_%_of_r²SCAN's_distance": {"ZBL": 96.9, "Kr–C": 97.3, "Molière": 102.5}, "of_the_methods_but_Hartree–Fock": {"spread_in_%_of_r²SCAN's_distance": 4.3, "against_ZBL": "all stop the atoms closer together"}}, {"energy_eV": 3, "distance_Å": {"r²SCAN": 1.151, "LDA": 1.117, "PBE0": 1.153, "ωB97M-V": 1.156, "Hartree–Fock": 1.252, "MP2": 1.145, "CCSD(T)": 1.161, "ZBL": 1.891, "Kr–C": 1.945, "Molière": 2.027}, "formulas'_errors_in_%_of_r²SCAN's_distance": {"ZBL": 64.2, "Kr–C": 68.9, "Molière": 76.0}, "of_the_methods_but_Hartree–Fock": {"spread_in_%_of_r²SCAN's_distance": 3.8, "against_ZBL": "all stop the atoms closer together"}}, {"energy_eV": 10, "distance_Å": {"r²SCAN": 1.062, "LDA": 1.037, "PBE0": 1.062, "ωB97M-V": 1.064, "Hartree–Fock": 1.118, "MP2": 1.058, "CCSD(T)": 1.068, "ZBL": 1.466, "Kr–C": 1.533, "Molière": 1.629}, "formulas'_errors_in_%_of_r²SCAN's_distance": {"ZBL": 38.0, "Kr–C": 44.3, "Molière": 53.4}, "of_the_methods_but_Hartree–Fock": {"spread_in_%_of_r²SCAN's_distance": 2.9, "against_ZBL": "all stop the atoms closer together"}}, {"energy_eV": 30, "distance_Å": {"r²SCAN": 0.918, "LDA": 0.904, "PBE0": 0.917, "ωB97M-V": 0.918, "Hartree–Fock": 0.94, "MP2": 0.915, "CCSD(T)": 0.921, "ZBL": 1.129, "Kr–C": 1.186, "Molière": 1.283}, "formulas'_errors_in_%_of_r²SCAN's_distance": {"ZBL": 23.0, "Kr–C": 29.2, "Molière": 39.8}, "of_the_methods_but_Hartree–Fock": {"spread_in_%_of_r²SCAN's_distance": 1.8, "against_ZBL": "all stop the atoms closer together"}}, {"energy_eV": 100, "distance_Å": {"r²SCAN": 0.726, "LDA": 0.721, "PBE0": 0.725, "ωB97M-V": 0.726, "Hartree–Fock": 0.732, "MP2": 0.725, "CCSD(T)": 0.727, "ZBL": 0.812, "Kr–C": 0.853, "Molière": 0.928}, "formulas'_errors_in_%_of_r²SCAN's_distance": {"ZBL": 11.9, "Kr–C": 17.5, "Molière": 27.9}, "of_the_methods_but_Hartree–Fock": {"spread_in_%_of_r²SCAN's_distance": 0.8, "against_ZBL": "all stop the atoms closer together"}}, {"energy_eV": 300, "distance_Å": {"r²SCAN": 0.554, "LDA": 0.552, "PBE0": 0.554, "ωB97M-V": 0.555, "Hartree–Fock": 0.557, "MP2": 0.554, "CCSD(T)": 0.555, "ZBL": 0.573, "Kr–C": 0.601, "Molière": 0.64}, "formulas'_errors_in_%_of_r²SCAN's_distance": {"ZBL": 3.3, "Kr–C": 8.4, "Molière": 15.5}, "of_the_methods_but_Hartree–Fock": {"spread_in_%_of_r²SCAN's_distance": 0.5, "against_ZBL": "all stop the atoms closer together"}}, {"energy_eV": 1000, "distance_Å": {"r²SCAN": 0.3652, "LDA": 0.3642, "PBE0": 0.3651, "ωB97M-V": 0.3654, "Hartree–Fock": 0.3661, "MP2": 0.3651, "CCSD(T)": 0.3653, "ZBL": 0.3662, "Kr–C": 0.3813, "Molière": 0.3867}, "formulas'_errors_in_%_of_r²SCAN's_distance": {"ZBL": 0.3, "Kr–C": 4.4, "Molière": 5.9}, "of_the_methods_but_Hartree–Fock": {"spread_in_%_of_r²SCAN's_distance": 0.3, "against_ZBL": "all stop the atoms closer together"}}, {"energy_eV": 3000, "distance_Å": {"r²SCAN": 0.2258, "LDA": 0.2255, "PBE0": 0.2257, "ωB97M-V": 0.2258, "Hartree–Fock": 0.226, "MP2": 0.2258, "CCSD(T)": 0.2258, "ZBL": 0.2251, "Kr–C": 0.2309, "Molière": 0.2271}, "formulas'_errors_in_%_of_r²SCAN's_distance": {"ZBL": -0.3, "Kr–C": 2.3, "Molière": 0.6}, "of_the_methods_but_Hartree–Fock": {"spread_in_%_of_r²SCAN's_distance": 0.2, "against_ZBL": "all stop the atoms farther apart"}}]}, "momentum_transfer_cross_section": {"about": "The classical scattering integral of 1 − cos θ over the impact area, at that energy in the centre-of-mass frame, by our own quadrature. A calculated curve counts only where it's positive, so the pair's attraction is left out. The nuclear stopping is the energy that the moving atom loses to one at rest, integrated over the impact area, and so is that area times half its loss in a head-on collision. It's for the elements' mean masses, and leaves out electronic stopping.", "values": [{"energy_eV": 100, "area_Å²": {"r²SCAN": 1.95, "LDA": 1.92, "PBE0": 1.95, "ωB97M-V": 1.95, "Hartree–Fock": 1.99, "MP2": 1.95, "CCSD(T)": 1.96, "ZBL": 2.57, "Kr–C": 2.84, "Molière": 3.37}, "formulas'_errors_in_%_of_r²SCAN's_area": {"ZBL": 31.5, "Kr–C": 45.3, "Molière": 72.3}, "nuclear_stopping": {"O on V": {"energy_in_the_laboratory_eV": 131, "eV_Å²": {"r²SCAN": 93.4, "ZBL": 123.0}}, "V on O": {"energy_in_the_laboratory_eV": 418, "eV_Å²": {"r²SCAN": 297.0, "ZBL": 391.0}}}}, {"energy_eV": 300, "area_Å²": {"r²SCAN": 1.18, "LDA": 1.17, "PBE0": 1.18, "ωB97M-V": 1.18, "Hartree–Fock": 1.19, "MP2": 1.18, "CCSD(T)": 1.18, "ZBL": 1.33, "Kr–C": 1.47, "Molière": 1.71}, "formulas'_errors_in_%_of_r²SCAN's_area": {"ZBL": 12.7, "Kr–C": 24.4, "Molière": 45.1}, "nuclear_stopping": {"O on V": {"energy_in_the_laboratory_eV": 394, "eV_Å²": {"r²SCAN": 169.0, "ZBL": 191.0}}, "V on O": {"energy_in_the_laboratory_eV": 1255, "eV_Å²": {"r²SCAN": 540.0, "ZBL": 608.0}}}}, {"energy_eV": 1000, "area_Å²": {"r²SCAN": 0.576, "LDA": 0.573, "PBE0": 0.576, "ωB97M-V": 0.576, "Hartree–Fock": 0.578, "MP2": 0.576, "CCSD(T)": 0.576, "ZBL": 0.578, "Kr–C": 0.633, "Molière": 0.684}, "formulas'_errors_in_%_of_r²SCAN's_area": {"ZBL": 0.4, "Kr–C": 9.9, "Molière": 18.7}, "nuclear_stopping": {"O on V": {"energy_in_the_laboratory_eV": 1314, "eV_Å²": {"r²SCAN": 275.0, "ZBL": 276.0}}, "V on O": {"energy_in_the_laboratory_eV": 4184, "eV_Å²": {"r²SCAN": 877.0, "ZBL": 880.0}}}}, {"energy_eV": 3000, "area_Å²": {"r²SCAN": 0.237, "LDA": 0.237, "PBE0": 0.237, "ωB97M-V": 0.238, "Hartree–Fock": 0.238, "MP2": 0.237, "CCSD(T)": 0.238, "ZBL": 0.237, "Kr–C": 0.254, "Molière": 0.253}, "formulas'_errors_in_%_of_r²SCAN's_area": {"ZBL": -0.2, "Kr–C": 6.8, "Molière": 6.7}, "nuclear_stopping": {"O on V": {"energy_in_the_laboratory_eV": 3942, "eV_Å²": {"r²SCAN": 341.0, "ZBL": 340.0}}, "V on O": {"energy_in_the_laboratory_eV": 12552, "eV_Å²": {"r²SCAN": 1080.0, "ZBL": 1080.0}}}}]}, "electronic_states": {"about": "In r²SCAN. The screening is the energy as a share of the bare nuclei's repulsion. The spin is the excess of electrons with one spin over those with the other, or 2S. Where S² is well over S(S + 1), the determinant mixes several spin states, and its spin needn't be the true ground state's. Other methods' spins are given where their lowest configuration's differs. A dipole is positive if the second atom's end is. The next configuration's energy is over the lowest's, and is given only where one that was run lies within 1 eV. It has to differ in its numbers of σ, π, δ or φ electrons, or of doubly filled orbitals.", "values": [{"distance_Å": 0.125, "screening": 0.434, "electrons": "15 σ, 12 π, 4 δ", "spin": 1, "S²": 0.75, "highest_filled_level_eV": -3.32, "dipole_D": -1.56, "starts_tried": 5}, {"distance_Å": 0.15, "screening": 0.38, "electrons": "15 σ, 12 π, 4 δ", "spin": 1, "S²": 0.75, "highest_filled_level_eV": -3.13, "dipole_D": -1.84, "starts_tried": 6}, {"distance_Å": 0.2, "screening": 0.292, "electrons": "15 σ, 12 π, 4 δ", "spin": 1, "S²": 0.75, "highest_filled_level_eV": -2.91, "dipole_D": -1.81, "next_configuration_eV": 0.83, "starts_tried": 6}, {"distance_Å": 0.25, "screening": 0.226, "electrons": "15 σ, 12 π, 4 δ", "spin": 1, "S²": 0.75, "highest_filled_level_eV": -2.8, "dipole_D": -0.46, "next_configuration_eV": 0.98, "starts_tried": 6}, {"distance_Å": 0.3, "screening": 0.18, "electrons": "15 σ, 12 π, 4 δ", "spin": 1, "S²": 0.75, "highest_filled_level_eV": -2.88, "dipole_D": 0.36, "starts_tried": 6}, {"distance_Å": 0.35, "screening": 0.146, "electrons": "15 σ, 12 π, 4 δ", "spin": 1, "S²": 0.75, "highest_filled_level_eV": -3.04, "dipole_D": 0.48, "starts_tried": 6}, {"distance_Å": 0.4, "screening": 0.121, "electrons": "15 σ, 12 π, 4 δ", "spin": 1, "S²": 0.75, "highest_filled_level_eV": -3.12, "dipole_D": 0.35, "starts_tried": 11}, {"distance_Å": 0.45, "screening": 0.0995, "electrons": "15 σ, 12 π, 4 δ", "spin": 1, "S²": 0.75, "highest_filled_level_eV": -3.15, "dipole_D": -0.02, "starts_tried": 14}, {"distance_Å": 0.5, "screening": 0.0805, "electrons": "15 σ, 12 π, 4 δ", "spin": 1, "S²": 0.75, "highest_filled_level_eV": -3.16, "dipole_D": -0.62, "next_configuration_eV": 0.99, "starts_tried": 16}, {"distance_Å": 0.6, "screening": 0.0507, "electrons": "17 σ, 12 π, 2 δ", "spin": 3, "S²": 3.75, "highest_filled_level_eV": -3.08, "dipole_D": -1.66, "spin_in_other_methods": {"LDA": 1, "MP2": 1}, "next_configuration_eV": 0.06, "starts_tried": 26}, {"distance_Å": 0.7, "screening": 0.0311, "electrons": "17 σ, 12 π, 2 δ", "spin": 3, "S²": 3.75, "highest_filled_level_eV": -2.94, "dipole_D": -2.9, "next_configuration_eV": 0.7, "starts_tried": 22}, {"distance_Å": 0.8, "screening": 0.019, "electrons": "17 σ, 12 π, 2 δ", "spin": 3, "S²": 3.75, "highest_filled_level_eV": -2.99, "dipole_D": -3.31, "next_configuration_eV": 0.95, "starts_tried": 19}, {"distance_Å": 0.9, "screening": 0.0114, "electrons": "17 σ, 12 π, 2 δ", "spin": 3, "S²": 3.75, "highest_filled_level_eV": -3.18, "dipole_D": -2.91, "starts_tried": 20}, {"distance_Å": 1.0, "screening": 0.00639, "electrons": "17 σ, 12 π, 2 δ", "spin": 3, "S²": 3.75, "highest_filled_level_eV": -3.16, "dipole_D": -2.04, "starts_tried": 24}, {"distance_Å": 1.1, "screening": 0.00278, "electrons": "17 σ, 12 π, 2 δ", "spin": 3, "S²": 3.76, "highest_filled_level_eV": -3.24, "dipole_D": -0.96, "starts_tried": 22}, {"distance_Å": 1.2, "screening": 0.000131, "electrons": "17 σ, 12 π, 2 δ", "spin": 3, "S²": 3.76, "highest_filled_level_eV": -3.49, "dipole_D": 0.12, "starts_tried": 35}, {"distance_Å": 1.3, "screening": -0.00174, "electrons": "17 σ, 12 π, 2 δ", "spin": 3, "S²": 3.77, "highest_filled_level_eV": -3.83, "dipole_D": 1.14, "starts_tried": 31}, {"distance_Å": 1.4, "screening": -0.00297, "electrons": "17 σ, 12 π, 2 δ", "spin": 3, "S²": 3.78, "highest_filled_level_eV": -4.18, "dipole_D": 2.07, "starts_tried": 30}]}, "convergence_with_the_basis": [{"distance_Å": 0.25, "r²SCAN_eV": {"double_zeta": 2420.7, "triple_zeta": 2400.4, "quadruple_zeta": 2399.9}, "triple_over_quadruple_in_%": 0.0}, {"distance_Å": 0.6, "r²SCAN_eV": {"double_zeta": 229.6, "triple_zeta": 223.8, "quadruple_zeta": 223.5}, "triple_over_quadruple_in_%": 0.1}, {"distance_Å": 0.9, "r²SCAN_eV": {"double_zeta": 34.74, "triple_zeta": 33.68, "quadruple_zeta": 33.56}, "triple_over_quadruple_in_%": 0.4}, {"distance_Å": 1.1, "r²SCAN_eV": {"double_zeta": 6.899, "triple_zeta": 6.686, "quadruple_zeta": 6.662}, "triple_over_quadruple_in_%": 0.4}], "against_VASP": {"about": "How close VASP's PAW files can come. These are other runs than those above: r²SCAN without spin and with Fermi smearing of 0.3 eV, for the pair and its atoms, so that both codes treat spin and occupations alike. The values are free energies. VASP had its PBE-made files, a cubic box of 11 Å and the stated cutoff. Its error is against PySCF with all electrons, and includes those of its frozen cores, its overlapping spheres, its cutoff and its box, and that of PySCF's basis. The box's reached 3.5% in tests with Cs, at 3 eV. VASP's error is given as a percentage only where the all-electron repulsion is over 3 eV. A null is a run that didn't converge or finish, as VASP's may not where its spheres overlap far.", "values": [{"distance_Å": 0.7, "all_electrons_eV": 114.0, "VASP_eV": {"O and V at 400 eV": 124.6, "O and V_pv at 400 eV": 160.0, "O_h_GW and V_sv_GW at 900 eV": 131.0}, "error_in_%": {"O and V at 400 eV": 9.3, "O and V_pv at 400 eV": 40.4, "O_h_GW and V_sv_GW at 900 eV": 15.0}}, {"distance_Å": 0.8, "all_electrons_eV": 59.45, "VASP_eV": {"O and V at 400 eV": 79.72, "O and V_pv at 400 eV": 91.6, "O_h_GW and V_sv_GW at 900 eV": 65.97}, "error_in_%": {"O and V at 400 eV": 34.1, "O and V_pv at 400 eV": 54.1, "O_h_GW and V_sv_GW at 900 eV": 11.0}}, {"distance_Å": 0.9, "all_electrons_eV": 30.23, "VASP_eV": {"O and V at 400 eV": 48.31, "O and V_pv at 400 eV": 50.59, "O_h_GW and V_sv_GW at 900 eV": 32.28}, "error_in_%": {"O and V at 400 eV": 59.8, "O and V_pv at 400 eV": 67.4, "O_h_GW and V_sv_GW at 900 eV": 6.8}}, {"distance_Å": 1.0, "all_electrons_eV": 13.51, "VASP_eV": {"O and V at 400 eV": 25.87, "O and V_pv at 400 eV": 25.2, "O_h_GW and V_sv_GW at 900 eV": 14.18}, "error_in_%": {"O and V at 400 eV": 91.5, "O and V_pv at 400 eV": 86.5, "O_h_GW and V_sv_GW at 900 eV": 4.9}}, {"distance_Å": 1.1, "all_electrons_eV": 3.315, "VASP_eV": {"O and V at 400 eV": 10.41, "O and V_pv at 400 eV": 9.347, "O_h_GW and V_sv_GW at 900 eV": 3.53}, "error_in_%": {"O and V at 400 eV": 214.0, "O and V_pv at 400 eV": 182.0, "O_h_GW and V_sv_GW at 900 eV": 6.5}}, {"distance_Å": 1.2, "all_electrons_eV": -3.002, "VASP_eV": {"O and V at 400 eV": 0.594, "O and V_pv at 400 eV": -0.094, "O_h_GW and V_sv_GW at 900 eV": -2.933}}, {"distance_Å": 1.3, "all_electrons_eV": -6.73, "VASP_eV": {"O and V at 400 eV": -5.021, "O and V_pv at 400 eV": -5.346, "O_h_GW and V_sv_GW at 900 eV": -6.699}}, {"distance_Å": 1.4, "all_electrons_eV": -8.692, "VASP_eV": {"O and V at 400 eV": -7.887, "O and V_pv at 400 eV": -8.025, "O_h_GW and V_sv_GW at 900 eV": -8.674}}, {"distance_Å": 1.5, "all_electrons_eV": -9.487, "VASP_eV": {"O and V at 400 eV": -9.108, "O and V_pv at 400 eV": -9.157, "O_h_GW and V_sv_GW at 900 eV": -9.478}}, {"distance_Å": 1.6, "all_electrons_eV": -9.55, "VASP_eV": {"O and V at 400 eV": -9.377, "O and V_pv at 400 eV": -9.379, "O_h_GW and V_sv_GW at 900 eV": -9.544}}, {"distance_Å": 1.8, "all_electrons_eV": -8.575, "VASP_eV": {"O and V at 400 eV": -8.541, "O and V_pv at 400 eV": -8.523, "O_h_GW and V_sv_GW at 900 eV": -8.577}}]}, "run_times": ["a free atom's levels in PySCF, in r²SCAN and then Hartree–Fock, to choose its frozen core, 2 runs (1 atoms): 2 to 5 s each on 16 vCPUs (AMD EPYC).", "all-electron runs of a free atom in PySCF: a search of its configurations in r²SCAN, and then LDA, PBE0, ωB97M-V, Hartree–Fock, MP2 and CCSD(T), 2 runs (1 atoms): 5 to 315 s each on 16 vCPUs (AMD EPYC).", "all-electron runs of the pair at each distance in PySCF: a search of its configurations in r²SCAN, and then LDA, PBE0, ωB97M-V, Hartree–Fock, MP2 and CCSD(T) (2 atoms): 3,235 s on 16 vCPUs (AMD EPYC).", "a search of the pair's configurations, in all-electron Hartree–Fock in PySCF (2 atoms): 129 s on 16 vCPUs (AMD EPYC).", "all-electron runs of a free atom in PySCF, from each high-spin filling of its s and d orbitals: r²SCAN, LDA, PBE0, ωB97M-V, Hartree–Fock, MP2 and CCSD(T) (1 atoms): 146 s on 16 vCPUs (AMD EPYC).", "all-electron r²SCAN single points without spin in PySCF, of the pair and its atoms (2 atoms): 57 s on 16 vCPUs (AMD EPYC)."]}